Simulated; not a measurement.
{"formula": "Sr2NiCuN", "space_group": "P4/mmm", "property": "orbital make-up of the electronic states", "method": {"name": "r²SCAN, with Löwdin's projections of the states", "program": "our DFT code", "known_error": "In our tests on 61 crystals, our DFT code and VASP agreed within 0.05 eV on a centre and 1 point on a share nine times in ten, but another choice of orbitals often changes a share by 10 to 60% of itself, and typically moves a centre by 0.1 eV, or by 0.3 for an early metal's d and 0.7 for a metal's p."}, "notes": ["Our DFT code projects the states on free atoms' orbitals, made orthogonal by Löwdin's method, and our own script averages over energy, so counts and shares are approximate.", "A shell's centre is the mean energy of the middle 80% of its filled states, over all its element's atoms, and its marks are the means around their 10% and 90% points. Its count includes its share of the bonds, so a formally empty shell has one too.", "What a shell has below the lowest energy that is counted, as in the 2s bands of N, O and F, is left out, so its count can be short.", "Energies are from the Fermi level, and states are counted down to −12 eV. A shell may have gaps between its marks, so its centre is a mean and needn't be a level. Weight in a distant band can pull a mark far out, and the centre too.", "Densities of states are of both spins, and are converged to about 5%, except beside narrow peaks and in dips. Those at the Fermi level are averaged over about 0.1 eV, so beside a steep edge they take in its tail.", "The rest of the states lies in shells that aren't named, such as most elements' outer s, or in no orbital, as between the atoms. Most metals' empty p shells aren't projected on, so their neighbours' counts and shares take in part of that weight.", "The empty d shell of Sr is projected on for the shares, and not for the counts.", "The d shell of Sr is wide enough to take in part of the neighbours' states, so its weight at the Fermi level can be too high."], "caution": "The crystal's structure or ground state is in some doubt; see the notes after the results.", "values": {"filled_shells": {"Ni 3d": {"electrons_per_atom": 8.7, "centre_eV": -2.26, "lower_mark_eV": -4.5, "upper_mark_eV": -1.1}, "Cu 3d": {"electrons_per_atom": 9.9, "centre_eV": -2.84, "lower_mark_eV": -3.1, "upper_mark_eV": -2.5}, "N 2p": {"electrons_per_atom": 4.6, "centre_eV": -3.95, "lower_mark_eV": -5.9, "upper_mark_eV": -1.2}}, "states_at_the_fermi_level_per_eV_per_atom": 0.47, "mean_states_per_eV_per_atom_in_ranges_from_the_fermi_level": {"−1.5 to 0 eV": 0.39, "−0.3 to 0 eV": 0.44, "0 to 0.3 eV": 0.45, "0 to 1.5 eV": 0.56}, "shares_at_the_fermi_level_percent": {"Sr 4d": 36, "Ni 3d": 27, "N 2p": 16, "Cu 3d": 1, "the rest": 19}, "states_at_the_fermi_level_per_eV_per_atom_of_its_element": {"Sr 4d": 0.43, "Ni 3d": 0.64, "Cu 3d": 0.031, "N 2p": 0.37}}, "structure": {"cell": {"a": 5.332, "c": 3.577}, "sites": [["Sr", "2e", 0, 0.5, 0.5], ["Ni", "1a", 0, 0, 0], ["Cu", "1c", 0.5, 0.5, 0], ["N", "1b", 0, 0, 0.5]], "relaxed_in": "r²SCAN", "starting_structure": "a calculated one from the Alexandria database"}, "ground_state": {"method": "r²SCAN", "program": "our DFT code", "energy_above_hull_meV_per_atom": 83, "magnetic_order": "ferromagnetic", "kind_of_order_is_decided_in_this_method": false}, "notes_on_the_results": {"notes": ["Within 1.5 eV of the Fermi level the density of states, per eV and atom and averaged over about 0.1 eV, is highest (0.92) at +0.90 eV. It stays above half of that from +0.33 to +1.18 eV. Within 1.5 eV of the Fermi level it is lowest (0.27) at −1.05 eV.", "The remaining notes are on the crystal's structure and ground state.", "The magnetic order is undecided, since the lowest states are too close to rank with confidence. DFT often gives a metal weak moments that the real one lacks, so this one's may not be real."]}, "run_times": {"this_property": ["Our DFT code, r²SCAN single point with density of states, 2 runs (5 atoms, 490 k-points, 3,042-point k-mesh for the density of states, spin-polarised): 21 to 26 s each on 16 vCPUs (AMD EPYC).", "Of these, the runs added for the analysis of the shells (methods run: r²SCAN) used 6.9 vCPU-minutes.", "Of these, the runs added for the analysis of the Fermi level (methods run: r²SCAN) used 5.6 vCPU-minutes.", "A calculation may also rest on runs that weren't added for it."]}}